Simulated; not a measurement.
{"formula": "Ta2W3Mo2", "space_group": "R-3m", "property": "orbital make-up of the electronic states", "method": {"name": "r²SCAN, with Löwdin's projections of the states", "program": "our DFT code", "known_error": "In our tests on 61 crystals, our DFT code and VASP agreed within 0.05 eV on a centre and 1 point on a share nine times in ten, but another choice of orbitals often changes a share by 10 to 60% of itself, and typically moves a centre by 0.1 eV, or by 0.3 for an early metal's d and 0.7 for a metal's p."}, "notes": ["Our DFT code projects the states on free atoms' orbitals, made orthogonal by Löwdin's method, and our own script averages over energy, so counts and shares are approximate.", "A shell's centre is the mean energy of the middle 80% of its filled states, over all its element's atoms, and its marks are the means around their 10% and 90% points. Its count includes its share of the bonds, so a formally empty shell has one too.", "Energies are from the Fermi level, and states are counted down to −17 eV. A shell may have gaps between its marks, so its centre is a mean and needn't be a level. Weight in a distant band can pull a mark far out, and the centre too.", "Densities of states are of both spins, and are converged to about 5%, except beside narrow peaks and in dips. Those at the Fermi level are averaged over about 0.1 eV, so beside a steep edge they take in its tail.", "The rest of the states lies in shells that aren't named, such as most elements' outer s, or in no orbital, as between the atoms. Most metals' empty p shells aren't projected on, so their neighbours' counts and shares take in part of that weight.", "These states are calculated without spin–orbit coupling, which would split Ta 5d and W 5d."], "values": {"filled_shells": {"Ta 5d": {"electrons_per_atom": 3.9, "centre_eV": -2.48, "lower_mark_eV": -4.7, "upper_mark_eV": -0.8}, "W 5d": {"electrons_per_atom": 4.9, "centre_eV": -2.64, "lower_mark_eV": -4.6, "upper_mark_eV": -1.0}, "Mo 4d": {"electrons_per_atom": 5.3, "centre_eV": -2.51, "lower_mark_eV": -4.6, "upper_mark_eV": -0.9}}, "states_at_the_fermi_level_per_eV_per_atom": 0.39, "mean_states_per_eV_per_atom_in_ranges_from_the_fermi_level": {"−1.5 to 0 eV": 0.96, "−0.3 to 0 eV": 0.39, "0 to 0.3 eV": 0.38, "0 to 1.5 eV": 0.5}, "shares_at_the_fermi_level_percent": {"W 5d": 33, "Ta 5d": 25, "Mo 4d": 21, "the rest": 21}, "states_at_the_fermi_level_per_eV_per_atom_of_its_element": {"Ta 5d": 0.34, "W 5d": 0.3, "Mo 4d": 0.29}}, "structure": {"cell": {"a": 4.51, "c": 19.435}, "sites": [["Ta", "6c", 0, 0, 0.4266], ["W", "3a", 0, 0, 0], ["W", "6c", 0, 0, 0.1448], ["Mo", "6c", 0, 0, 0.2854]], "relaxed_in": "r²SCAN", "starting_structure": "a calculated one from the Alexandria database"}, "ground_state": {"method": "r²SCAN", "program": "our DFT code", "energy_above_hull_meV_per_atom": 12, "magnetic_order": "none"}, "notes_on_the_results": {"notes": ["Within 1.5 eV of the Fermi level the density of states, per eV and atom and averaged over about 0.1 eV, is highest (1.70) at −1.35 eV. It stays above half of that from −2.98 to −0.68 eV, which reaches beyond those 1.5 eV. Within 1.5 eV of the Fermi level it is lowest (0.36) at +0.40 eV."]}, "run_times": {"this_property": ["Our DFT code, r²SCAN single point with density of states (7 atoms, 9×9×9 k-mesh, 17×17×17 k-mesh for the density of states): 19 s on 16 vCPUs (AMD EPYC)."]}}